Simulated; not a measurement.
{"formula": "Y3IrSi3", "space_group": "C2/m", "property": "Mössbauer parameters", "of": {"nucleus": "193Ir"}, "method": {"name": "r²SCAN", "program": "dft", "known_error": "These runs use's own PAW data, which differ from the ground state's."}, "notes": ["Spin–orbit coupling is left out, which can move the gradients at and beside Ir. In our tests it moved some heavy elements' by next to nothing, and Bi's in Bi₂Se₃ by over half."], "values": {"sites": {"Ir": {"isomer_shift_mm_per_s": 0.07, "quadrupole_splitting_mm_per_s": 2.23, "Vzz_1e21_V_per_m2": 13.3, "asymmetry": 0.72, "Vzz_axis": "at 88° to its shortest bond (to Si)"}}}, "structure": {"cell": {"a": 10.598, "b": 4.226, "c": 13.539, "beta": 111.13}, "sites": [["Y", "4i", 0.0192, 0, 0.3745], ["Y", "4i", 0.1016, 0, 0.9208], ["Y", "4i", 0.2427, 0, 0.2276], ["Ir", "4i", 0.253, 0, 0.5841], ["Si", "4i", 0.3664, 0, 0.4561], ["Si", "4i", 0.3861, 0, 0.9248], ["Si", "4i", 0.4509, 0, 0.7611]], "relaxed_in": "r²SCAN", "starting_structure": "a calculated one from the Alexandria database"}, "ground_state": {"method": "r²SCAN", "program": "dft", "energy_above_hull_meV_per_atom": 0, "magnetic_order": "none"}, "notes_on_the_results": {"notes": ["The parameters are for atoms at rest. Velocities are for the γ ray of 73 keV. The splitting has the sign of eQVzz, for the ground level's tabulated quadrupole moment Q of +751 mb (Stone, IAEA, INDC(NDS)-0833, 2021).", "By Löwdin's projections in the DFT code, Ir's d orbitals hold 8.08 electrons, and dxy + dx²−y² − (dxz + dyz)/2 − dz² is +0.06, with z along the axis of Vzz. These counts move charge from anions to cations, so they compare only between sites with like neighbours, and to about 0.03 electron. A positive imbalance makes Vzz more positive, but uneven p orbitals, which aren't counted, often outweigh it.", "The isomer shift is against Ir metal, from the density at the nucleus by a straight line that is fitted to the measured shifts of 7 sites. So few sites make the known error itself unsure, and five of them are complex ions, which we calculated in salts of our own choice."]}, "run_times": {"this_property": ["r²SCAN single point with electric field gradients (14 atoms, 735 k-points): 2.0 min on 4 vCPUs (Intel Xeon).", "r²SCAN single point with electric field gradients on a coarser k-mesh as a check (14 atoms, 400 k-points): 44 s on 4 vCPUs (Intel Xeon).", "r²SCAN single point (14 atoms, 400 k-points): 16 s on 16 vCPUs (AMD EPYC).", "Together these used 15 vCPU-minutes."]}}